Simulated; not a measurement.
{"formula": "MgAu12Zn6", "space_group": "R-3", "property": "Mössbauer parameters", "of": {"nucleus": "197Au"}, "method": {"name": "r²SCAN", "program": "dft", "known_error": "Those of linear gold(I) were 11 to 38% too small, and those of square-planar gold(III) up to 1.9 mm/s off, most of all where the measured one is near zero."}, "notes": ["Spin–orbit coupling is left out, which can move the gradients at and beside Au. In our tests it moved some heavy elements' by next to nothing, and Bi's in Bi₂Se₃ by over half.", "Where the asymmetry is near 1, the signs and Vzz's axis say little."], "caution": "Some of these results are doubtful; see the notes after them.", "structure": {"cell": {"a": 12.41, "c": 7.017}, "sites": [["Mg", "3a", 0, 0, 0], ["Au", "18f", 0.0027, 0.1379, 0.3381], ["Au", "18f", 0.0633, 0.5068, 0.6729], ["Zn", "18f", 0.0275, 0.7493, 0.3239]], "relaxed_in": "r²SCAN", "starting_structure": "a calculated one from the Alexandria database"}, "values": {"sites": {"Au1": {"isomer_shift_mm_per_s": null, "quadrupole_splitting_mm_per_s": 1.24, "Vzz_1e21_V_per_m2": 10.2, "asymmetry": 0.97, "Vzz_axis": "at 60° to its shortest bond (to Zn)"}, "Au2": {"isomer_shift_mm_per_s": null, "quadrupole_splitting_mm_per_s": -1.08, "Vzz_1e21_V_per_m2": -9.01, "asymmetry": 0.92, "Vzz_axis": "at 53° to its shortest bond (to Zn)"}}}, "ground_state": {"method": "r²SCAN", "program": "dft", "energy_above_hull_meV_per_atom": 23, "magnetic_order": "none"}, "notes_on_the_results": {"notes": ["The parameters are for atoms at rest. Velocities are for the γ ray of 77.3 keV. The splitting has the sign of eQVzz, for the ground level's tabulated quadrupole moment Q of +547 mb (Stone, IAEA, INDC(NDS)-0833, 2021). A site's number counts its element's sites in the structure's order.", "At Au1 the isomer shift comes out as +1.07 mm/s.", "At Au2 the isomer shift comes out as +1.22 mm/s.", "At Au2, a coarser mesh of k-points changes the quadrupole splitting by 0.05 mm/s.", "By Löwdin's projections in the DFT code, Au1's d orbitals hold 9.78 electrons, and dxy + dx²−y² − (dxz + dyz)/2 − dz² is −0.01, with z along the axis of Vzz; Au2's d orbitals hold 9.78 electrons, and dxy + dx²−y² − (dxz + dyz)/2 − dz² is +0.01, with z along the axis of Vzz. These counts move charge from anions to cations, so they compare only between sites with like neighbours, and to about 0.03 electron. A positive imbalance makes Vzz more positive, but uneven p orbitals, which aren't counted, often outweigh it.", "The isomer shift is against a source in Pt, from the density at the nucleus by a straight line that is fitted to the measured shifts of 12 sites. It misses those by nearly a fifth of their range, so the shift isn't given as a value."]}, "run_times": {"this_property": ["r²SCAN single point with electric field gradients (19 atoms, 625 k-points): 39 s on 16 vCPUs (Intel Xeon).", "r²SCAN single point with electric field gradients on a coarser k-mesh as a check (19 atoms, 7×7×7 k-mesh): 2.6 min on 4 vCPUs (Intel Xeon).", "r²SCAN single point (19 atoms, 7×7×7 k-mesh): 16 s on 16 vCPUs (AMD EPYC).", "Together these used 25 vCPU-minutes."]}}